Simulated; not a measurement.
{"formula": "Ca3InP3", "space_group": "Pnma", "property": "Bader charges", "method": {"name": "r²SCAN, with Bader's analysis of the density", "program": "our DFT code", "known_error": "In our tests on over 100 crystals, our DFT code's and VASP's mean charges of an element differed by 0.01 e in the median, and by about 0.3 e at most, in perchlorates, where our DFT code's match a calculation with all the electrons."}, "notes": ["Sites are numbered by element in the order of the structure's list, and are given only where an element's atoms differ by 0.05 e or more.", "A Bader charge is not an oxidation state: in a salt it's usually smaller, and in an alloy it also counts how the atoms share the space.", "Our own script averages the atoms' charges, and gives any maximum of the density on a bond between two like atoms of a non-metal or metalloid to those atoms.", "The remaining notes are on the crystal's structure and ground state.", "The gap in r²SCAN is typically 20 to 30% too narrow, by our tests."], "values": {"mean_charges_e": {"Ca": 1.44, "In": 0.74, "P": -1.69}, "charges_of_unlike_sites_e": {"P1": -1.55, "P2": -1.75, "P3": -1.77}, "mean_basin_volumes_Å3": {"Ca": 14.4, "In": 20.3, "P": 35.2}}, "structure": {"cell": {"a": 12.064, "b": 4.145, "c": 13.512}, "sites": [["Ca", "4c", 0.0665, 0.25, 0.1016], ["Ca", "4c", 0.2698, 0.25, 0.2896], ["Ca", "4c", 0.3471, 0.25, 0.0053], ["In", "4c", 0.0508, 0.25, 0.7], ["P", "4c", 0.0511, 0.25, 0.367], ["P", "4c", 0.1028, 0.25, 0.8865], ["P", "4c", 0.2526, 0.25, 0.6287]], "relaxed_in": "r²SCAN", "starting_structure": "a calculated one from the Materials Project"}, "ground_state": {"method": "r²SCAN", "program": "our DFT code", "energy_above_hull_meV_per_atom": 0, "magnetic_order": "none"}, "run_times": {"this_property": ["Our DFT code, r²SCAN single point with Bader charges (28 atoms, 81 k-points): 15 s on 16 vCPUs (AMD EPYC)."]}}